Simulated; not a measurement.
{"formula": "Ba2TiSi2O8", "space_group": "P4bm", "property": "dielectric response", "method": {"name": "r²SCAN perturbation theory, at 0 K", "program": "dft", "known_error": "In our tests against measurements, in r²SCAN, electronic permittivities under 5, in transition metals' compounds, were typically 10% off (4 crystals), and static ones under 20 were 4% off (85, mostly measured at room temperature)."}, "notes": ["The indices and the reflectance, at normal incidence, hold well below the gap and above the vibrations, and the polarisability is by Clausius and Mossotti's relation. A single permittivity is a mean over directions, and the single index and the reflectance follow from the mean electronic permittivity. The principal indices are listed lowest first, and the birefringence is their spread.", "Tensors have x along a and y in the plane of a and b, and a Born tensor is that of the atom at its site's listed position, with a row for each direction of the field. An element's sites are numbered in the structure's order.", "The listed frequencies are harmonic, at Γ and transverse, with each degenerate set given once. Stability away from Γ wasn't calculated.", "The static permittivity is for a cell that keeps its shape, so it leaves out any part from a piezoelectric strain.", "The remaining notes are on the crystal's structure and ground state.", "In a wide-gap oxide of Ti, V, Nb, Ta, Mo or W, the gap in r²SCAN is typically 0 to 15% below the measured edge of absorption, by our tests."], "structure": {"cell": {"a": 8.552, "c": 5.214}, "sites": [["Ba", "4c", 0.1731, 0.6731, 0], ["Ti", "2a", 0, 0, 0.4595], ["Si", "4c", 0.3719, 0.8719, 0.483], ["O", "2a", 0, 0, 0.7832], ["O", "2b", 0.5, 0, 0.3673], ["O", "4c", 0.3736, 0.8736, 0.7883], ["O", "8d", 0.0772, 0.2073, 0.3516]], "relaxed_in": "r²SCAN", "starting_structure": "a measured one from the Crystallography Open Database"}, "values": {"static_permittivity": 13.6, "electronic_permittivity": 3.16, "ionic_permittivity": 10.4, "refractive_index": 1.78, "principal_refractive_indices": [1.758, 1.787, 1.787], "birefringence": 0.03, "reflectance_below_the_gap": 0.078, "electronic_polarisability_Å3_per_formula_unit": 19.1, "static_permittivity_tensor": [[16.3, 0, 0], [0, 16.3, 0], [0, 0, 8.11]], "electronic_permittivity_tensor": [[3.2, 0, 0], [0, 3.2, 0], [0, 0, 3.09]], "born_charges_e": [{"site": "Ba", "mean": 2.73, "tensor": [[2.74, 0.18, 0.03], [0.18, 2.74, 0.03], [0.01, 0.01, 2.71]]}, {"site": "Ti", "mean": 3.96, "tensor": [[4.38, 0.08, 0], [-0.08, 4.38, 0], [0, 0, 3.12]]}, {"site": "Si", "mean": 3.23, "tensor": [[3.38, -0.18, 0.12], [-0.18, 3.38, 0.12], [0.01, 0.01, 2.92]]}, {"site": "O1", "mean": -1.59, "tensor": [[-1.08, -0.01, 0], [0.01, -1.08, 0], [0, 0, -2.61]]}, {"site": "O2", "mean": -2.07, "tensor": [[-2.3, -0.76, 0], [-0.76, -2.3, 0], [0, 0, -1.61]]}, {"site": "O3", "mean": -1.87, "tensor": [[-1.73, -0.1, 0.01], [-0.1, -1.73, 0.01], [0, 0, -2.15]]}, {"site": "O4", "mean": -2.12, "tensor": [[-1.78, -0.65, 0.1], [-0.6, -3.11, 0.01], [0.09, 0.08, -1.47]]}], "infrared_active_frequencies_cm-1": [58, 81, 100, 117, 119, 134, 162, 186, 197, 218, 221, 258, 267, 279, 313, 338, 373, 382, 468, 472, 538, 574, 580, 660, 865, 866, 907, 956, 975, 1018, 1037], "permittivity_that_each_adds": [5.09, 0.15, 0.06, 0.33, 0.29, 1.2, 0.36, 0.08, 0.0, 0.05, 0.09, 0.02, 0.23, 0.01, 0.03, 0.01, 1.55, 0.0, 0.02, 0.12, 0.0, 0.02, 0.08, 0.01, 0.05, 0.12, 0.27, 0.03, 0.04, 0.0, 0.09], "other_optical_frequencies_cm-1": [45, 80, 92, 112, 145, 146, 158, 167, 235, 268, 341, 366, 405, 445, 450, 469, 490, 569, 670, 861, 881, 930, 1000, 1035], "highest_polar_longitudinal_frequency_cm-1": 1093}, "measured": ["The measured refractive index is 1.757, for light of 852 nm polarised along c, on a single crystal (Shen et al., Crystals, 2017).", "The measured refractive index is 1.758, for light of 852 nm polarised in the basal plane, on a single crystal (Shen et al., Crystals, 2017).", "An index that is measured with visible or near-infrared light lies above its long-wavelength limit, and the more so the nearer the light is to the gap.", "Measured: refractive index 1.775 (fresnoite).", "Measured: size of the birefringence 0.01 (fresnoite, single crystal, at 589 nm, synthetic).", "Measured: static permittivity 15 (fresnoite, tetragonal, single crystal, along a, constant stress)."], "ground_state": {"method": "r²SCAN", "program": "dft", "energy_above_hull_meV_per_atom": 0, "magnetic_order": "none"}, "notes_on_the_results": {"notes": ["Of the 10.4 that the ions add to the mean permittivity, 5.09 comes from the vibration at 58 cm⁻¹ (kinetic energy 61% Ba and 28% O), 1.55 from that at 373 cm⁻¹ (58% O and 38% Ti) and 1.20 from that at 134 cm⁻¹ (45% Ba, 32% O and 18% Ti). The polar vibrations' mean frequency, weighted by what each adds and taken over inverse squares, is 78 cm⁻¹.", "The lowest optical vibration's kinetic energy is 99% Ba, and the highest one's 60% O and 39% Si."]}, "run_times": {"this_property": ["r²SCAN DFPT Γ-point phonons, permittivity and Born charges with their ground state (26 atoms, 24 k-points): 7.0 min on 16 vCPUs (Intel Xeon)."]}}